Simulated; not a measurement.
{"formula": "BaSrFe4O8", "space_group": "Imm2", "property": "altermagnetism and spin splitting", "method": {"name": "r²SCAN+U (U = 2.5 eV on Fe)", "program": "dft", "known_error": "Its classing of a given order agreed with a second analysis for all 137 antiferromagnets in our tests, so it is as sure as the calculated order and structure."}, "notes": ["The remaining notes are on the crystal's structure and ground state.", "In our tests on oxides, the gap in r²SCAN with a U missed measured ones by 0.5 eV on average, and was about as often too wide as too narrow.", "r²SCAN+U can choose the wrong magnetic order, or give one to a crystal that really has none."], "structure": {"cell": {"a": 8.416, "b": 9.423, "c": 5.293}, "sites": [["Ba", "2a", 0, 0, 0], ["Sr", "2b", 0, 0.5, 0.4371], ["Fe", "8e", 0.211, 0.3331, 0.9635], ["O", "4c", 0.1977, 0, 0.588], ["O", "4d", 0, 0.3281, 0.0652], ["O", "8e", 0.215, 0.335, 0.6099]], "relaxed_in": "r²SCAN+U (U = 2.5 eV on Fe)", "starting_structure": "a calculated one from the Open Quantum Materials Database"}, "values": {"is_altermagnet": false, "largest_spin_moment_within_a_sphere_μB": 3.66, "best_other_order_less_best_altermagnet_meV_per_magnetic_atom": -68}, "ground_state": {"method": "r²SCAN+U", "program": "dft", "energy_above_hull_meV_per_atom": 0, "magnetic_order": "antiferromagnetic"}, "notes_on_the_results": {"notes": ["In the calculated order, spins are opposed in all of the Fe–Fe pairs at 3.14 Å and in all at 3.55 Å. The real crystal's pattern can be another.", "It isn't an altermagnet, since a translation takes one spin's atoms to the other's, which makes the two spins' bands the same at every k-point. Of the orders that were searched, the best altermagnet lies 68 meV per Fe higher. That compares the best order of each sort on the structure and k-points of the search's rougher runs, and so leaves out what each gains by relaxing."]}}